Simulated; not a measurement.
{"formula": "Ti2Co3Si2", "space_group": "R3m", "property": "Bader charges", "method": {"name": "r²SCAN, with Bader's analysis of the density", "program": "our DFT code", "known_error": "In our tests on over 100 crystals, our DFT code's and VASP's mean charges of an element differed by 0.01 e in the median, and by about 0.3 e at most, in perchlorates, where our DFT code's match a calculation with all the electrons."}, "notes": ["Sites are numbered by element in the order of the structure's list, and are given only where an element's atoms differ by 0.05 e or more.", "A Bader charge is not an oxidation state: in a salt it's usually smaller, and in an alloy it also counts how the atoms share the space.", "Our own script averages the atoms' charges, and gives any maximum of the density on a bond between two like atoms of a non-metal or metalloid to those atoms.", "Electrons between the atoms, as in an electride, count as an atom's unless the density has a maximum there.", "The remaining notes are on the crystal's structure and ground state.", "r²SCAN puts the magnetic metals Cr, Fe and Co too low in energy beside many of their compounds, so one that has been made can seem unstable, most of all where that element is among its competing phases.", "r²SCAN can give a metal moments that are too large, or that the real one lacks, and can choose the wrong order."], "caution": "The crystal's structure or ground state is in some doubt; see the notes after the results.", "values": {"mean_charges_e": {"Ti": 1.42, "Co": -0.77, "Si": -0.28}, "charges_of_unlike_sites_e": {"Ti1": 1.46, "Ti2": 1.39, "Co1": -0.96, "Co2": -0.91, "Co3": -0.42, "Si1": -0.13, "Si2": -0.42}, "mean_basin_volumes_Å3": {"Ti": 9.2, "Co": 13.1, "Si": 15.1}}, "structure": {"cell": {"a": 3.96, "c": 19.391}, "sites": [["Ti", "3a", 0, 0, 0], ["Ti", "3a", 0, 0, 0.488], ["Co", "3a", 0, 0, 0.1216], ["Co", "3a", 0, 0, 0.6166], ["Co", "3a", 0, 0, 0.8717], ["Si", "3a", 0, 0, 0.2473], ["Si", "3a", 0, 0, 0.7425]], "relaxed_in": "r²SCAN", "starting_structure": "a guess, made by putting other elements into another crystal's structure, and relaxing or resizing it with learned potentials"}, "ground_state": {"method": "r²SCAN", "program": "our DFT code", "energy_above_hull_meV_per_atom": 48, "magnetic_order": "ferromagnetic", "kind_of_order_is_decided_in_this_method": false}, "notes_on_the_results": {"notes": ["The remaining notes are on the crystal's structure and ground state.", "The magnetic order is undecided, since the lowest states are too close to rank with confidence."]}, "run_times": {"this_property": ["Our DFT code, r²SCAN single point with Bader charges (7 atoms, 1,600 k-points, spin-polarised): 46 s on 16 vCPUs (AMD EPYC)."]}}